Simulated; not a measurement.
{"formula": "TiRh2Pd", "space_group": "P4/mmm", "property": "orbital make-up of the electronic states", "method": {"name": "r²SCAN, with Löwdin's projections of the states", "program": "our DFT code", "known_error": "In our tests on 61 crystals, our DFT code and VASP agreed within 0.05 eV on a centre and 1 point on a share nine times in ten, but another choice of orbitals often changes a share by 10 to 60% of itself, and typically moves a centre by 0.1 eV, or by 0.3 for an early metal's d and 0.7 for a metal's p."}, "notes": ["Our DFT code projects the states on free atoms' orbitals, made orthogonal by Löwdin's method, and our own script averages over energy, so counts and shares are approximate.", "A shell's centre is the mean energy of the middle 80% of its filled states, over all its element's atoms, and its marks are the means around their 10% and 90% points. Its count includes its share of the bonds, so a formally empty shell has one too.", "Energies are from the Fermi level, and states are counted down to −12 eV, or −17 for Ti 3d. A shell may have gaps between its marks, so its centre is a mean and needn't be a level. Weight in a distant band can pull a mark far out, and the centre too.", "Densities of states are of both spins, and are converged to about 5%, except beside narrow peaks and in dips. Those at the Fermi level are averaged over about 0.1 eV, so beside a steep edge they take in its tail.", "The rest of the states lies in shells that aren't named, such as most elements' outer s, or in no orbital, as between the atoms. Most metals' empty p shells aren't projected on, so their neighbours' counts and shares take in part of that weight."], "structure": {"cell": {"a": 3.881, "c": 3.764}, "sites": [["Ti", "1a", 0, 0, 0], ["Rh", "2e", 0, 0.5, 0.5], ["Pd", "1c", 0.5, 0.5, 0]], "relaxed_in": "r²SCAN", "starting_structure": "a calculated one from the Alexandria database"}, "values": {"filled_shells": {"Ti 3d": {"electrons_per_atom": 2.7, "centre_eV": -2.43, "lower_mark_eV": -5.0, "upper_mark_eV": -0.4}, "Rh 4d": {"electrons_per_atom": 8.3, "centre_eV": -2.73, "lower_mark_eV": -5.0, "upper_mark_eV": -0.8}, "Pd 4d": {"electrons_per_atom": 9.1, "centre_eV": -3.75, "lower_mark_eV": -5.2, "upper_mark_eV": -1.5}}, "states_at_the_fermi_level_per_eV_per_atom": 0.73, "mean_states_per_eV_per_atom_in_ranges_from_the_fermi_level": {"−1.5 to 0 eV": 1.05, "−0.3 to 0 eV": 0.79, "0 to 0.3 eV": 0.84, "0 to 1.5 eV": 0.67}, "shares_at_the_fermi_level_percent": {"Rh 4d": 58, "Pd 4d": 15, "Ti 3d": 15, "the rest": 12}, "states_at_the_fermi_level_per_eV_per_atom_of_its_element": {"Ti 3d": 0.43, "Rh 4d": 0.85, "Pd 4d": 0.45}}, "ground_state": {"method": "r²SCAN", "program": "our DFT code", "energy_above_hull_meV_per_atom": 39, "magnetic_order": "none"}, "notes_on_the_results": {"notes": ["Within 1.5 eV of the Fermi level the density of states, per eV and atom and averaged over about 0.1 eV, is highest (2.14) at the upper end of that range. Within 1.5 eV of the Fermi level it is lowest (0.11) at +0.90 eV."]}, "run_times": {"this_property": ["Our DFT code, r²SCAN single point with density of states (4 atoms, 810 k-points, 5,202-point k-mesh for the density of states): 24 s on 4 vCPUs (AMD EPYC)."]}}